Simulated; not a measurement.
{"formula": "GeAs2", "space_group": "Pbam", "property": "pair of antisites", "of": {"defect": "As and Ge on each other's sites", "charge": 0}, "method": {"name": "r²SCAN+rVV10 supercell, relaxed in a fixed cell", "program": "dft", "known_error": "It wasn't checked against measurement; in our tests larger cells changed it by up to 0.52 eV, and may change it by more where the two atoms aren't neighbours or leave their sites."}, "notes": ["Two nearby atoms of unlike elements, from among As and Ge, were exchanged in a supercell of 72 atoms that repeats every 10.3 Å, and all atoms were relaxed in the fixed cell.", "Only the neutral defect was calculated, though in a crystal with a gap a charged one may cost less.", "An element's sites are numbered in the order in which the structure lists them."], "caution": "The crystal's structure or ground state is in some doubt; see the notes after the results.", "structure": {"cell": {"a": 10.318, "b": 14.992, "c": 3.724}, "sites": [["Ge", "4g", 0.0835, 0.141, 0], ["Ge", "4h", 0.1993, 0.7672, 0.5], ["As", "4g", 0.1528, 0.2957, 0], ["As", "4g", 0.226, 0.5423, 0], ["As", "4h", 0.0576, 0.8985, 0.5], ["As", "4h", 0.1029, 0.6132, 0.5]], "relaxed_in": "r²SCAN+rVV10", "starting_structure": "a calculated one from the Materials Project"}, "values": {"energy_to_exchange_two_nearby_atoms_eV": 0.67}, "ground_state": {"method": "r²SCAN+rVV10", "program": "dft", "energy_above_hull_meV_per_atom": 0, "magnetic_order": "none"}, "notes_on_the_results": {"notes": ["The cheapest pair is As4–Ge2 (2.52 Å), whose exchange takes 0.67 eV.", "The mean distance to the atoms that were nearest to each site goes from 2.50 to 2.56 Å with Ge on As4's site (3 As) and from 2.46 to 2.51 Å with As on Ge2's site (3 As and 1 Ge, which end at 2.47 to 2.63 Å).", "The crystal's gap in r²SCAN+rVV10 is 0.94 eV, and the swap leaves no level deep in it, and no free electrons or holes.", "A learned potential (PET-OMat) gave DFT its first guesses, and found no other low minimum by pushing the atoms around this pair, leaving aside any in which it goes back. Also relaxed: As2–Ge1 (2.46 Å), 0.02 eV higher; As3–Ge2 (2.45 Å), 0.17 eV higher; As3–Ge1 (2.44 Å), 0.20 eV higher; As1–Ge2 (2.44 Å), 0.22 eV higher; As1–Ge1 (2.43 Å), 0.25 eV higher; As2–Ge2 (3.86 Å), 0.30 eV higher; As4–Ge1 (3.76 Å), 0.33 eV higher.", "The remaining notes are on the crystal's structure and ground state.", "At its size, the gap in r²SCAN+rVV10 is typically 20 to 40% too narrow, by our tests, and can be under half the real one."]}, "run_times": {"this_property": ["The learned potential PET-OMat, relaxations of a supercell with an antisite pair (72 atoms, 8 defect positions): 42 s on 16 vCPUs (Intel Xeon).", "r²SCAN+rVV10 relaxation in a fixed cell, 9 runs (72 atoms, 4 k-points): from 23 s (7 steps) to 91 s (6 steps) on 16 vCPUs, summing to 6.5 min.", "r²SCAN+rVV10 single point, 18 runs (72 atoms): from 22 s to 96 s (both of those: 4 k-points, spin-polarised) on 16 vCPUs, summing to 15 min.", "r²SCAN+rVV10 single point, 2 runs (24 atoms): 14 s (12 k-points) and 29 s (36 k-points) on 4 vCPUs (Intel Xeon).", "Together these used 6.0 vCPU-hours.", "Its runs, timed or not, include those on the perfect crystal."]}}